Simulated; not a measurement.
{"formula": "Rb6AlAs3", "space_group": "P2_1/m", "property": "spin–orbit splittings at the band edges", "method": {"name": "r²SCAN with spin–orbit coupling", "program": "dft", "known_error": "In our tests on 11 semiconductors with no atom heavier than tellurium, r²SCAN's split-off energies were typically 5% under the measured ones (in Carrier and Wei, arXiv:cond-mat/0403409), while its gaps are usually too narrow, and its spin splittings have had only one test against measurement (Sakano et al., arXiv:1205.3005)."}, "notes": ["The bands, and so the gap, were made self-consistent with spin–orbit coupling, with no atom moved.", "The crystal has an inversion, which with time reversal keeps every level twofold, so no band's spins are split.", "Coordinates of k are in the reciprocal axes of the conventional cell."], "caution": "The crystal's structure or ground state is in some doubt; see the notes after the results.", "structure": {"cell": {"a": 9.967, "b": 5.947, "c": 11.619, "beta": 100.82}, "sites": [["Rb", "2e", 0.0394, 0.25, 0.0739], ["Rb", "2e", 0.0542, 0.25, 0.4555], ["Rb", "2e", 0.3667, 0.25, 0.9809], ["Rb", "2e", 0.3859, 0.25, 0.3277], ["Rb", "2e", 0.4039, 0.25, 0.633], ["Rb", "2e", 0.7538, 0.25, 0.2201], ["Al", "2e", 0.8249, 0.25, 0.7206], ["As", "2e", 0.0702, 0.25, 0.7705], ["As", "2e", 0.6844, 0.25, 0.8745], ["As", "2e", 0.713, 0.25, 0.5171]], "relaxed_in": "r²SCAN+rVV10", "starting_structure": "a guess, made by putting other elements into another crystal's structure, and relaxing or resizing it with learned potentials"}, "values": {"r²SCAN_gap_without_the_coupling_eV": 0.72, "r²SCAN_gap_with_the_coupling_eV": 0.71, "valence_top_at": "zone-boundary point k = (0.5, 0, 0)", "conduction_bottom_at": "Γ", "valence_spin_splitting_meV": 0, "valence_spin_splitting_coefficient_α_eV_Å": 0, "conduction_spin_splitting_meV": 0, "conduction_spin_splitting_coefficient_α_eV_Å": 0}, "ground_state": {"method": "r²SCAN+rVV10", "program": "dft", "energy_above_hull_meV_per_atom": 0, "magnetic_order": "none"}, "notes_on_the_results": {"notes": ["Without the coupling, neither edge is a threefold level that lies clear of the other bands, so no split-off energy is given.", "The remaining notes are on the crystal's structure and ground state.", "At its size, the gap in r²SCAN+rVV10 is typically 20 to 40% too narrow, by our tests, and can be under half the real one."]}, "run_times": {"this_property": ["r²SCAN single point (20 atoms, 18 k-points): 37 s on 4 vCPUs (Intel Xeon).", "r²SCAN single point (20 atoms, 72 k-points): 24 s on 16 vCPUs (Intel Xeon).", "r²SCAN single point with band energies, 3 runs (20 atoms, 36 k-points): from 14 s (bands at 19 k-points) to 20 s (bands at 9 k-points) on 16 vCPUs (Intel Xeon), summing to 54 s.", "r²SCAN+SOC single point with band energies (20 atoms, 24 k-points, with a search for the band edges over many further k-points): 30 s on 16 vCPUs (Intel Xeon).", "Together these used 31 vCPU-minutes."]}}